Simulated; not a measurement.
{"material": "ZrRh₃ on AlAs(001)", "family": "metallic compounds on III–V and II–VI semiconductors", "design": {"semiconductor": "AlAs", "face": "(001)", "contact": "ZrRh3"}, "name": "ZrRh₃ on AlAs(001)", "semiconductor": "AlAs", "semiconductor_face": "(001)", "contact": "ZrRh3", "contact_structure": "relaxed from COD 1539035", "contact_space_group": "Pm-3m", "spin": "none, so any magnetic order is left out", "terminating_element": null, "segregated_element": null, "method": "Periodic cells of alternating semiconductor and contact, each with two interfaces and its own orientation of the contact, which takes the strain. The learned potential PET-MAD chose each cell's endings and arrangement. Our DFT code then relaxed all but the semiconductor's middle in r²SCAN (PAW, 480 eV). A barrier joins r²SCAN's Fermi level to the bulk's HSE06 band edges through the electrostatic potential in that middle, with spin–orbit coupling in the valence edge. It and the interface energy are means of the cell's two interfaces. The interface energy is against the bulk semiconductor and the strained contact, whose strain energy is the learned potential's, at the chemical potentials given, which are in the middle of any range that is left free, and against the pure element for any added atoms. That with no reservoir has each cell at the potentials that favour it least, of those that the two crystals allow. A relaxation has settled once its forces are under 0.12 eV/Å and the next step promises under 0.03 eV, or once they are under 0.35 eV/Å and two steps have gained under 0.03 eV.", "check_against_measurements": {"summary": "This method failed its comparison with measurements on such contacts. Against 47 published barriers of cleanly laid contacts on III–V crystals, nearly all pure metals and two on an antimony-covered face, it was 0.30 eV off (root mean square), and 0.19 eV too low on average. The difference between two contacts on one crystal was 0.22 eV off, which is worse than the 0.17 eV of predicting none, though the difference between two semiconductors under one metal did beat that. These compounds, the ordered alloys and interface energies are unchecked. So these values are this method's, and aren't known to be a real contact's.", "properties": {}}, "notes": ["arsenic's chemical potential is against its layers as r²SCAN relaxed them, which lie much further apart than in grey arsenic", "every interface is clean and at 0 K; the search lets the outer 3 to 4 Å of each crystal mix, which for a reactive metal can take up most or all of the contact, as that may be only 11 Å thick", "the search is short and can miss the lowest arrangement, and the barriers have no image lowering or band bending", "the k-mesh is shifted to leave out the zone's centre, so states at a band's very edge aren't sampled; a negative barrier means that the Fermi level lies in the band, and its size is rough", "VASP supplied the band edges' small steps from the k-mesh to the true extrema, and the spin–orbit shift"], "caution": "Some of these results are doubtful; see the notes after them.", "electron_barrier_eV": 0.67, "hole_barrier_eV": 1.33, "hse06_band_gap_eV": 1.99, "interface_energy_J_per_m2": 0.34, "interface_energy_with_no_reservoir_J_per_m2": 0.83, "values_are": "means over the cells", "cells_without_a_result": 0, "barrier_standard_error_eV": 0.11, "barrier_standard_error_is": "from the difference between a cell's two interfaces", "chemical_potentials_against_the_elements_eV": {"Al": -0.63, "As": -0.63, "Zr": -1.49, "Rh": -0.5}, "cells": [{"contact_face": "(100)", "contact_strains_percent": [2.1, 2.1], "area_angstrom2": 64.4, "formula": "Al33As36Rh39Zr16", "electron_barrier_eV": 0.56, "hole_barrier_eV": 1.43, "interface_energy_J_per_m2": 0.15, "k_mesh": [4, 4, 1], "largest_force_eV_per_angstrom": 0.113, "relaxation_settled": true, "thickest_mixed_layer_angstrom": 0.8, "contact_atoms": 55, "contact_atoms_over_3.6_angstrom_from_the_semiconductors": 35, "structure_from_the_learned_potential": {"lattice_angstrom": [[8.028, 0.0, 0.0], [0.0, 8.028, 0.0], [-2.003, -2.003, 37.986]], "species": ["Rh", "Rh", "Rh", "Rh", "Rh", "Rh", "Rh", "Rh", "Al", "Zr", "Zr", "Zr", "Zr", "Rh", "Rh", "Rh", "As", "As", "As", "As", "Al", "Al", "Al", "Al", "As", "As", "As", "As", "Al", "Al", "Al", "Al", "As", "As", "As", "As", "Al", "Al", "Al", "Al", "As", "As", "As", "As", "Al", "Al", "Al", "Al", "As", "As", "As", "As", "Al", "Al", "Al", "Al", "As", "As", "As", "As", "Al", "Al", "Al", "Al", "As", "As", "As", "As", "Al", "Al", "Al", "Al", "As", "As", "As", "As", "Al", "Al", "Al", "Al", "As", "As", "As", "As", "Rh", "Rh", "Rh", "Rh", "Zr", "Zr", "Zr", "Zr", "Rh", "Rh", "Rh", "Rh", "Rh", "Rh", "Rh", "Rh", "Zr", "Zr", "Zr", "Zr", "Rh", "Rh", "Rh", "Rh", "Rh", "Rh", "Rh", "Rh", "Rh", "Rh", "Rh", "Rh", "Zr", "Zr", "Zr", "Zr", "Rh", "Rh", "Rh", "Rh"], "cartesian_positions_angstrom": [[6.03, 8.024, -15.161], [2.001, 8.024, -15.161], [4.015, 6.087, -15.132], [4.015, 1.933, -15.135], [8.028, 2.002, -15.126], [8.028, 6.018, -15.125], [1.957, 4.011, -15.06], [6.072, 4.011, -15.062], [4.016, 4.01, -13.681], [1.956, 1.914, -13.343], [6.072, 1.914, -13.342], [6.073, 6.109, -13.341], [1.956, 6.108, -13.341], [4.015, 8.026, -13.151], [8.029, 8.026, -13.13], [8.03, 4.013, -13.096], [4.012, 1.932, -11.458], [4.011, 6.098, -11.457], [8.026, 2.042, -11.394], [8.026, 5.987, -11.392], [5.997, 2.006, -9.934], [5.996, 6.021, -9.934], [2.028, 6.022, -9.933], [2.027, 2.006, -9.934], [2.018, 4.014, -8.537], [6.007, 4.013, -8.538], [6.018, 8.027, -8.532], [2.009, 8.028, -8.532], [8.026, 4.014, -7.105], [8.026, 0.0, -7.095], [4.013, 0.0, -7.092], [4.013, 4.014, -7.084], [4.014, 6.022, -5.688], [4.014, 2.005, -5.688], [8.027, 6.018, -5.695], [8.027, 2.009, -5.695], [6.021, 2.007, -4.257], [6.021, 6.021, -4.257], [2.007, 2.007, -4.257], [2.007, 6.021, -4.257], [6.021, 4.014, -2.838], [6.021, 0.0, -2.838], [2.007, 4.014, -2.838], [2.007, 0.0, -2.838], [0.0, 0.0, -1.419], [0.0, 4.014, -1.419], [4.014, 0.0, -1.419], [4.014, 4.014, -1.419], [0.0, 2.007, 0.0], [0.0, 6.021, 0.0], [4.014, 2.007, 0.0], [4.014, 6.021, 0.0], [2.007, 6.021, 1.419], [2.007, 2.007, 1.419], [6.021, 6.021, 1.419], [6.021, 2.007, 1.419], [2.007, 0.0, 2.838], [2.007, 4.014, 2.838], [6.021, 0.0, 2.838], [6.021, 4.014, 2.838], [4.014, 4.014, 4.257], [4.014, 0.0, 4.257], [8.028, 4.014, 4.257], [8.028, 0.0, 4.257], [4.014, 6.02, 5.69], [4.014, 2.006, 5.69], [8.028, 6.02, 5.69], [8.028, 2.006, 5.69], [2.007, 2.007, 7.095], [6.021, 2.007, 7.095], [6.021, 6.021, 7.095], [2.007, 6.021, 7.095], [2.008, 4.013, 8.533], [6.022, 4.013, 8.533], [6.022, 8.027, 8.533], [2.008, -0.0, 8.533], [4.015, 4.014, 9.932], [0.001, 4.014, 9.932], [4.015, 8.028, 9.932], [0.001, 0.0, 9.931], [0.003, 2.006, 11.43], [4.017, 6.02, 11.429], [4.017, 2.006, 11.43], [0.003, 6.02, 11.43], [6.023, 2.005, 13.134], [2.009, 6.019, 13.134], [2.01, 2.005, 13.135], [6.023, 6.019, 13.135], [0.001, 8.027, 13.339], [4.015, 4.013, 13.339], [0.002, 4.013, 13.339], [4.016, 8.026, 13.339], [4.017, 2.006, 15.11], [0.004, 6.02, 15.11], [0.003, 2.006, 15.11], [4.016, 6.02, 15.11], [6.023, 4.012, 15.121], [2.009, 4.012, 15.121], [2.009, 8.025, 15.121], [6.023, 8.026, 15.121], [0.003, 8.028, 17.072], [0.002, 4.016, 17.072], [4.014, 8.029, 17.072], [4.015, 4.015, 17.072], [2.011, 2.007, 17.055], [2.011, 6.021, 17.053], [6.025, 2.007, 17.053], [6.025, 6.021, 17.05], [2.01, 8.032, 18.981], [2.01, 4.009, 18.98], [6.024, 8.027, 18.979], [6.025, 4.014, 18.979], [0.008, 2.008, 18.985], [0.002, 6.021, 18.988], [4.014, 2.008, 18.985], [4.021, 6.021, 18.987], [0.003, 8.048, 20.89], [0.004, 3.998, 20.892], [4.016, 8.048, 20.89], [4.015, 3.998, 20.891], [2.012, 2.008, 20.967], [2.011, 6.021, 20.891], [6.025, 2.008, 20.918], [6.025, 6.022, 20.912]]}, "structure_relaxed_in_r2scan": {"lattice_angstrom": [[8.028, 0.0, 0.0], [0.0, 8.028, 0.0], [-2.005, -2.006, 37.934]], "species": ["Rh", "Rh", "Rh", "Rh", "Rh", "Rh", "Rh", "Rh", "Al", "Zr", "Zr", "Zr", "Zr", "Rh", "Rh", "Rh", "As", "As", "As", "As", "Al", "Al", "Al", "Al", "As", "As", "As", "As", "Al", "Al", "Al", "Al", "As", "As", "As", "As", "Al", "Al", "Al", "Al", "As", "As", "As", "As", "Al", "Al", "Al", "Al", "As", "As", "As", "As", "Al", "Al", "Al", "Al", "As", "As", "As", "As", "Al", "Al", "Al", "Al", "As", "As", "As", "As", "Al", "Al", "Al", "Al", "As", "As", "As", "As", "Al", "Al", "Al", "Al", "As", "As", "As", "As", "Rh", "Rh", "Rh", "Rh", "Zr", "Zr", "Zr", "Zr", "Rh", "Rh", "Rh", "Rh", "Rh", "Rh", "Rh", "Rh", "Zr", "Zr", "Zr", "Zr", "Rh", "Rh", "Rh", "Rh", "Rh", "Rh", "Rh", "Rh", "Rh", "Rh", "Rh", "Rh", "Zr", "Zr", "Zr", "Zr", "Rh", "Rh", "Rh", "Rh"], "cartesian_positions_angstrom": [[6.016, 8.028, -15.13], [2.013, 8.027, -15.13], [4.015, 6.115, -15.148], [4.015, 1.912, -15.148], [8.028, 2.011, -15.093], [8.028, 6.016, -15.094], [1.923, 4.013, -15.076], [6.107, 4.013, -15.076], [4.016, 4.014, -13.854], [1.979, 1.92, -13.335], [6.05, 1.919, -13.335], [6.051, 6.108, -13.335], [1.978, 6.108, -13.336], [4.014, 8.027, -13.13], [8.028, 8.027, -13.085], [8.028, 4.013, -13.074], [4.014, 1.935, -11.419], [4.014, 6.092, -11.42], [8.028, 2.03, -11.39], [8.028, 5.996, -11.389], [6.001, 1.997, -9.946], [6.001, 6.03, -9.946], [2.028, 6.03, -9.946], [2.028, 1.998, -9.946], [2.016, 4.014, -8.544], [6.012, 4.014, -8.544], [6.029, 8.027, -8.524], [2.0, 8.028, -8.524], [8.028, 4.014, -7.121], [8.028, -0.0, -7.094], [4.014, -0.0, -7.109], [4.014, 4.014, -7.106], [4.014, 6.021, -5.683], [4.014, 2.006, -5.683], [8.028, 6.013, -5.684], [8.028, 2.014, -5.684], [6.021, 2.007, -4.257], [6.021, 6.021, -4.257], [2.007, 2.007, -4.257], [2.007, 6.021, -4.257], [6.021, 4.014, -2.838], [6.021, 0.0, -2.838], [2.007, 4.014, -2.838], [2.007, 0.0, -2.838], [0.0, 0.0, -1.419], [0.0, 4.014, -1.419], [4.014, 0.0, -1.419], [4.014, 4.014, -1.419], [0.0, 2.007, 0.0], [0.0, 6.021, 0.0], [4.014, 2.007, 0.0], [4.014, 6.021, 0.0], [2.007, 6.021, 1.419], [2.007, 2.007, 1.419], [6.021, 6.021, 1.419], [6.021, 2.007, 1.419], [2.007, 0.0, 2.838], [2.007, 4.014, 2.838], [6.021, 0.0, 2.838], [6.021, 4.014, 2.838], [4.014, 4.014, 4.257], [4.014, 0.0, 4.257], [8.028, 4.014, 4.257], [8.028, 0.0, 4.257], [4.014, 6.021, 5.685], [4.014, 2.007, 5.686], [8.029, 6.021, 5.685], [8.028, 2.007, 5.686], [2.008, 2.007, 7.11], [6.021, 2.007, 7.11], [6.021, 6.021, 7.108], [2.008, 6.021, 7.11], [2.008, 4.014, 8.537], [6.022, 4.015, 8.536], [6.022, 8.027, 8.536], [2.008, 0.0, 8.537], [4.015, 4.014, 9.946], [0.001, 4.014, 9.946], [4.015, 8.028, 9.946], [0.001, 0.0, 9.946], [-0.003, 2.007, 11.412], [4.014, 6.021, 11.413], [4.02, 2.007, 11.412], [0.003, 6.021, 11.413], [6.023, 2.007, 13.088], [2.009, 6.021, 13.086], [2.009, 2.007, 13.083], [6.023, 6.021, 13.09], [0.004, 8.029, 13.347], [4.014, 4.013, 13.347], [0.004, 4.013, 13.347], [4.014, 8.029, 13.347], [4.019, 2.007, 15.073], [0.005, 6.021, 15.073], [-0.0, 2.007, 15.073], [4.013, 6.021, 15.073], [6.023, 4.019, 15.084], [2.009, 4.008, 15.089], [2.009, 8.034, 15.089], [6.023, 8.023, 15.084], [0.001, 8.03, 17.068], [0.001, 4.012, 17.068], [4.018, 8.03, 17.068], [4.018, 4.012, 17.068], [2.009, 2.007, 17.008], [2.009, 6.021, 17.002], [6.023, 2.007, 17.004], [6.023, 6.021, 17.006], [2.009, 8.041, 18.956], [2.009, 4.001, 18.956], [6.023, 8.023, 18.953], [6.023, 4.019, 18.953], [0.019, 2.007, 18.943], [-0.003, 6.021, 18.935], [4.0, 2.007, 18.943], [4.021, 6.021, 18.936], [-0.012, 8.033, 20.835], [-0.012, 4.009, 20.835], [4.031, 8.033, 20.835], [4.031, 4.009, 20.835], [2.009, 2.007, 20.933], [2.009, 6.021, 20.811], [6.023, 2.007, 20.845], [6.023, 6.021, 20.899]]}}, {"contact_face": "(100)", "contact_strains_percent": [2.1, 2.1], "area_angstrom2": 80.6, "formula": "Al41As44Rh48Zr16", "electron_barrier_eV": 0.78, "hole_barrier_eV": 1.22, "interface_energy_J_per_m2": 0.53, "rough_electron_barriers_at_the_semiconductors_upper_and_lower_faces_from_the_field_in_its_middle_eV": [0.55, 1.01], "k_mesh": [4, 4, 1], "largest_force_eV_per_angstrom": 0.086, "relaxation_settled": true, "thickest_mixed_layer_angstrom": 2.7, "contact_atoms": 64, "contact_atoms_over_3.6_angstrom_from_the_semiconductors": 30, "structure_from_the_learned_potential": {"lattice_angstrom": [[4.014, 8.028, 0.0], [-8.028, 4.014, 0.0], [-0.598, 5.232, 35.54]], "species": ["Zr", "Zr", "Rh", "Rh", "Zr", "Zr", "Zr", "Rh", "Rh", "Rh", "As", "As", "Rh", "Al", "Al", "As", "As", "Rh", "Rh", "Rh", "Rh", "Al", "Al", "Al", "Al", "As", "As", "As", "As", "As", "Al", "Al", "Al", "Al", "Al", "As", "As", "As", "As", "As", "Al", "Al", "Al", "Al", "Al", "As", "As", "As", "As", "As", "Al", "Al", "Al", "Al", "Al", "As", "As", "As", "As", "As", "Al", "Al", "Al", "Al", "Al", "As", "As", "As", "As", "As", "Al", "Al", "Al", "Al", "Al", "As", "As", "As", "As", "As", "Al", "Al", "Al", "Al", "Al", "As", "As", "As", "As", "As", "Zr", "Al", "Al", "Al", "Al", "Al", "As", "Rh", "Rh", "Rh", "Rh", "As", "As", "Rh", "Rh", "Rh", "As", "As", "Rh", "Rh", "Zr", "Zr", "Zr", "Rh", "Zr", "Rh", "Zr", "Rh", "Rh", "Rh", "Rh", "Rh", "Rh", "Rh", "Rh", "Rh", "Rh", "Rh", "Rh", "Zr", "Zr", "Zr", "Zr", "Zr", "Rh", "Rh", "Rh", "Rh", "Rh", "Rh", "Rh", "Rh", "Rh", "Rh", "Rh", "Rh", "Rh", "Rh", "Rh"], "cartesian_positions_angstrom": [[-5.609, 5.011, -13.672], [-2.353, 7.197, -13.616], [-5.137, 7.709, -13.583], [-2.808, 4.477, -13.582], [-3.019, 1.728, -13.526], [3.084, 6.444, -13.518], [0.054, 4.032, -13.493], [-0.277, 1.174, -13.435], [0.396, 6.985, -13.367], [-1.991, 10.124, -13.143], [-4.372, 3.624, -11.635], [-3.647, 8.64, -11.545], [-4.029, 6.092, -11.539], [-3.331, 11.614, -11.394], [-0.36, 8.221, -11.365], [-0.146, 5.635, -11.261], [0.047, 2.208, -11.221], [2.229, 8.442, -11.192], [1.966, 4.072, -11.112], [-1.925, 3.808, -11.107], [-1.684, 9.994, -10.259], [2.16, 6.239, -10.137], [-3.144, 2.038, -9.794], [-2.379, 5.997, -9.79], [-5.693, 6.009, -9.756], [-1.952, 8.113, -8.576], [-6.052, 3.873, -8.572], [2.007, 8.112, -8.553], [2.029, 4.124, -8.495], [-2.068, 3.937, -8.461], [-3.958, 8.086, -7.129], [0.014, 0.017, -7.122], [-0.022, 7.986, -7.102], [0.003, 3.986, -7.114], [-4.101, 3.998, -7.067], [-0.0, 10.003, -5.677], [-4.015, 6.048, -5.71], [-4.018, 10.063, -5.684], [0.012, 2.0, -5.685], [-0.004, 5.992, -5.688], [2.007, 6.021, -4.257], [-2.007, 2.007, -4.257], [-2.007, 6.021, -4.257], [-2.007, 10.034, -4.257], [-6.021, 6.021, -4.257], [2.007, 8.028, -2.838], [-2.007, 4.014, -2.838], [-2.007, 8.028, -2.838], [-6.021, 4.014, -2.838], [2.007, 4.014, -2.838], [-4.014, 8.028, -1.419], [4.014, 8.028, -1.419], [0.0, 4.014, -1.419], [0.0, 8.028, -1.419], [-4.014, 4.014, -1.419], [-4.014, 10.034, 0.0], [0.0, 2.007, 0.0], [0.0, 6.021, 0.0], [-4.014, 2.007, 0.0], [-4.014, 6.021, 0.0], [-2.007, 6.021, 1.419], [-2.007, 10.034, 1.419], [-6.021, 6.021, 1.419], [2.007, 6.021, 1.419], [-2.007, 2.007, 1.419], [-2.007, 8.028, 2.838], [-6.021, 4.014, 2.838], [2.007, 4.014, 2.838], [2.007, 8.028, 2.838], [-2.007, 4.014, 2.838], [0.0, 4.014, 4.257], [0.0, 8.028, 4.257], [-4.014, 4.014, 4.257], [-4.014, 8.028, 4.257], [0.0, 0.0, 4.257], [-0.016, 6.031, 5.729], [-4.012, 2.005, 5.697], [-3.994, 6.011, 5.701], [-4.027, 10.03, 5.708], [0.028, 2.011, 5.642], [-1.954, 2.066, 7.035], [-6.022, 6.014, 7.072], [-2.002, 10.006, 7.107], [1.991, 5.971, 7.137], [-2.023, 6.041, 7.163], [1.943, 8.121, 8.502], [-1.924, 4.006, 8.53], [-6.172, 4.012, 8.55], [-5.978, 7.933, 8.614], [-2.088, 8.048, 8.677], [-4.03, 10.067, 9.662], [-4.01, 3.909, 9.837], [-0.068, 8.542, 10.053], [0.006, 3.78, 10.151], [-0.369, 0.827, 10.151], [-4.02, 7.214, 10.227], [1.746, 6.101, 10.993], [-6.248, 4.258, 11.179], [-4.464, 2.33, 11.634], [-3.706, 5.363, 11.755], [-0.103, 2.212, 12.07], [-2.743, 9.988, 12.173], [-1.584, 6.229, 12.222], [-4.76, 8.573, 12.24], [3.315, 7.455, 12.263], [0.404, 7.651, 12.297], [-2.358, 1.744, 12.299], [-5.757, 6.375, 12.328], [0.321, 4.855, 12.371], [-4.176, 4.085, 14.241], [-6.953, 4.455, 14.319], [-1.402, 3.717, 14.362], [1.884, 6.118, 14.4], [1.473, 3.286, 14.38], [-0.585, 9.342, 14.418], [-3.376, 9.71, 14.45], [-3.708, 6.888, 14.427], [-1.756, 0.889, 14.43], [-0.942, 6.5, 14.494], [-2.981, 2.52, 16.26], [-5.357, 5.681, 16.24], [0.246, 4.874, 16.276], [-2.159, 8.105, 16.29], [3.486, 7.313, 16.306], [-0.14, 2.09, 16.226], [-2.583, 5.277, 16.281], [-4.977, 8.484, 16.29], [0.676, 7.732, 16.301], [-5.771, 2.907, 16.279], [-1.341, 3.688, 18.208], [-3.785, 6.896, 18.22], [1.837, 6.074, 18.2], [-0.552, 9.327, 18.186], [-6.95, 4.529, 18.207], [-1.739, 0.926, 18.202], [-4.174, 4.105, 18.227], [1.456, 3.268, 18.212], [-0.961, 6.48, 18.209], [-3.352, 9.695, 18.223], [-2.983, 2.503, 20.148], [-5.359, 5.742, 20.191], [0.234, 4.839, 20.162], [-2.136, 8.089, 20.143], [3.472, 7.32, 20.063], [-0.115, 2.112, 20.17], [-2.571, 5.292, 20.163], [-5.002, 8.49, 20.154], [0.627, 7.728, 20.097], [-5.739, 2.877, 20.154]]}, "structure_relaxed_in_r2scan": {"lattice_angstrom": [[4.014, 8.028, 0.0], [-8.028, 4.014, 0.0], [-0.585, 5.223, 35.519]], "species": ["Zr", "Zr", "Rh", "Rh", "Zr", "Zr", "Zr", "Rh", "Rh", "Rh", "As", "As", "Rh", "Al", "Al", "As", "As", "Rh", "Rh", "Rh", "Rh", "Al", "Al", "Al", "Al", "As", "As", "As", "As", "As", "Al", "Al", "Al", "Al", "Al", "As", "As", "As", "As", "As", "Al", "Al", "Al", "Al", "Al", "As", "As", "As", "As", "As", "Al", "Al", "Al", "Al", "Al", "As", "As", "As", "As", "As", "Al", "Al", "Al", "Al", "Al", "As", "As", "As", "As", "As", "Al", "Al", "Al", "Al", "Al", "As", "As", "As", "As", "As", "Al", "Al", "Al", "Al", "Al", "As", "As", "As", "As", "As", "Zr", "Al", "Al", "Al", "Al", "Al", "As", "Rh", "Rh", "Rh", "Rh", "As", "As", "Rh", "Rh", "Rh", "As", "As", "Rh", "Rh", "Zr", "Zr", "Zr", "Rh", "Zr", "Rh", "Zr", "Rh", "Rh", "Rh", "Rh", "Rh", "Rh", "Rh", "Rh", "Rh", "Rh", "Rh", "Rh", "Zr", "Zr", "Zr", "Zr", "Zr", "Rh", "Rh", "Rh", "Rh", "Rh", "Rh", "Rh", "Rh", "Rh", "Rh", "Rh", "Rh", "Rh", "Rh", "Rh"], "cartesian_positions_angstrom": [[-5.639, 5.002, -13.654], [-2.351, 7.206, -13.602], [-5.118, 7.703, -13.55], [-2.854, 4.49, -13.538], [-3.04, 1.745, -13.54], [3.12, 6.448, -13.527], [0.042, 4.04, -13.484], [-0.32, 1.197, -13.45], [0.421, 6.974, -13.372], [-1.974, 10.127, -13.106], [-4.325, 3.629, -11.624], [-3.739, 8.616, -11.572], [-4.04, 6.091, -11.508], [-3.29, 11.547, -11.348], [-0.352, 8.263, -11.409], [-0.126, 5.692, -11.271], [0.016, 2.178, -11.254], [2.258, 8.347, -11.219], [1.874, 3.986, -11.095], [-1.886, 3.834, -11.095], [-1.586, 9.997, -10.19], [2.147, 6.18, -10.104], [-3.072, 2.024, -9.789], [-2.352, 6.007, -9.778], [-5.679, 6.003, -9.713], [-1.956, 8.109, -8.571], [-6.065, 3.89, -8.563], [2.003, 8.116, -8.541], [2.019, 4.149, -8.467], [-2.049, 3.94, -8.451], [-3.953, 8.097, -7.127], [0.006, 0.038, -7.121], [-0.023, 7.975, -7.113], [-0.005, 3.997, -7.101], [-4.089, 3.996, -7.078], [-0.001, 10.0, -5.673], [-4.015, 6.049, -5.7], [-4.019, 10.074, -5.673], [0.008, 2.01, -5.666], [-0.004, 5.996, -5.668], [2.007, 6.021, -4.257], [-2.007, 2.007, -4.257], [-2.007, 6.021, -4.257], [-2.007, 10.034, -4.257], [-6.021, 6.021, -4.257], [2.007, 8.028, -2.838], [-2.007, 4.014, -2.838], [-2.007, 8.028, -2.838], [-6.021, 4.014, -2.838], [2.007, 4.014, -2.838], [-4.014, 8.028, -1.419], [4.014, 8.028, -1.419], [0.0, 4.014, -1.419], [0.0, 8.028, -1.419], [-4.014, 4.014, -1.419], [-4.014, 10.034, 0.0], [0.0, 2.007, 0.0], [0.0, 6.021, 0.0], [-4.014, 2.007, 0.0], [-4.014, 6.021, 0.0], [-2.007, 6.021, 1.419], [-2.007, 10.034, 1.419], [-6.021, 6.021, 1.419], [2.007, 6.021, 1.419], [-2.007, 2.007, 1.419], [-2.007, 8.028, 2.838], [-6.021, 4.014, 2.838], [2.007, 4.014, 2.838], [2.007, 8.028, 2.838], [-2.007, 4.014, 2.838], [0.0, 4.014, 4.257], [0.0, 8.028, 4.257], [-4.014, 4.014, 4.257], [-4.014, 8.028, 4.257], [0.0, 0.0, 4.257], [-0.024, 6.031, 5.703], [-4.011, 2.009, 5.688], [-4.003, 6.013, 5.691], [-4.026, 10.028, 5.69], [0.026, 2.011, 5.636], [-1.955, 2.052, 7.047], [-6.028, 6.019, 7.083], [-2.005, 10.02, 7.103], [1.975, 5.973, 7.112], [-2.024, 6.035, 7.158], [1.944, 8.088, 8.49], [-1.923, 4.006, 8.526], [-6.181, 4.018, 8.551], [-6.01, 7.96, 8.586], [-2.08, 8.053, 8.644], [-3.996, 10.082, 9.687], [-4.008, 3.979, 9.841], [-0.068, 8.512, 10.046], [-0.022, 3.784, 10.169], [-0.358, 0.817, 10.153], [-4.054, 7.25, 10.148], [1.776, 6.083, 10.998], [-6.22, 4.292, 11.206], [-4.47, 2.334, 11.588], [-3.71, 5.483, 11.717], [-0.143, 2.19, 12.077], [-2.72, 9.976, 12.19], [-1.568, 6.247, 12.239], [-4.747, 8.545, 12.224], [3.35, 7.438, 12.271], [0.444, 7.666, 12.298], [-2.412, 1.841, 12.4], [-5.794, 6.385, 12.355], [0.318, 4.872, 12.374], [-4.174, 4.057, 14.131], [-6.943, 4.458, 14.357], [-1.374, 3.713, 14.402], [1.883, 6.111, 14.424], [1.45, 3.31, 14.37], [-0.601, 9.323, 14.429], [-3.392, 9.695, 14.438], [-3.697, 6.86, 14.446], [-1.732, 0.84, 14.421], [-0.902, 6.491, 14.493], [-2.986, 2.512, 16.239], [-5.356, 5.667, 16.216], [0.257, 4.864, 16.299], [-2.159, 8.094, 16.265], [3.501, 7.308, 16.311], [-0.141, 2.074, 16.234], [-2.586, 5.265, 16.256], [-4.963, 8.469, 16.285], [0.679, 7.737, 16.296], [-5.761, 2.907, 16.262], [-1.354, 3.682, 18.2], [-3.778, 6.877, 18.201], [1.85, 6.083, 18.202], [-0.546, 9.322, 18.188], [-6.939, 4.51, 18.208], [-1.738, 0.915, 18.203], [-4.165, 4.093, 18.219], [1.463, 3.271, 18.214], [-0.962, 6.482, 18.207], [-3.349, 9.688, 18.226], [-2.982, 2.496, 20.162], [-5.354, 5.734, 20.198], [0.243, 4.835, 20.162], [-2.138, 8.082, 20.15], [3.474, 7.314, 20.083], [-0.099, 2.108, 20.166], [-2.566, 5.282, 20.159], [-5.0, 8.485, 20.15], [0.638, 7.726, 20.111], [-5.744, 2.874, 20.168]]}}], "notes_on_the_results": {"notes": ["in cell 1 the two interfaces together are rich in the semiconductor's anions, as the search could choose among a face's endings and add atoms; a real contact with fewer to draw on could have another barrier", "in 1 of its 2 cells the two crystals have mixed, so the interface isn't abrupt: the barrier there is that of the mixed layer found, and not of the contact's own crystal and face, and the interface energy includes the heat of that reaction, as far as this thin cell and short search let it go", "the search could add or remove atoms at the chemical potentials given, as if from a reservoir, and the interface energy includes what that gained; had the two crystals been their only source, with pure elements left over, the same cells would give 0.83 J/m², or less if those elements reacted in turn"]}, "run_times": ["structure search with the learned potential PET-MAD, 3 runs (113 to 149 atoms): 1,009 to 1,142 s each on 16 vCPUs (AMD EPYC).", "r²SCAN relaxation in our DFT code, 2 runs (124 to 149 atoms): 187 to 257 s each on 16 vCPUs (AMD EPYC, Intel Xeon).", "r²SCAN single point in our DFT code (124 atoms): 870 s on 16 vCPUs (Intel Xeon).", "r²SCAN single point in our DFT code (149 atoms): 362 s on 16 vCPUs (AMD EPYC)."]}